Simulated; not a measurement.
{"formula": "Ca3Zn3Te2O12", "space_group": "Ia-3d", "property": "point defect", "of": {"defect": "La on Ca's site"}, "method": {"name": "r²SCAN supercell at one k-point, searched from several starting structures in PBEsol, corrected for its size, and set against HSE06's band edges", "program": "VASP 6.6.1, with our DFT code for the band edges and the permittivity, and pydefect 0.10.1 for the correction"}, "notes": ["Charges from +1 to −1 were calculated, in a supercell of 80 atoms whose images lie 10.9 Å apart. There, at one mean-value k-point, away from Γ, VASP relaxed eleven defect structures with PBEsol, and then, with r²SCAN, the best at each charge that the defect held. A relaxation stops, often at its first step in the second functional, once it is predicted to gain under 4 meV more in the first or 8 meV in the second, and that gain is counted. One that runs out of steps may have up to 50 meV left. The size correction (after Kumagai and Oba) uses a static permittivity of 10.1.", "This La has its usual valence at a charge of +1, so at −1 the last electrons may be trapped on the host's atoms beside it. Only the nearest neighbours are listed, so longer bonds may be left out. HSE06 often makes so wide a gap too narrow, by a few tenths of an eV or, in the widest, by over 2 eV, so levels may lie further from one edge or both than is given, and one just inside the true gap may be missed. The edges' error also passes into the formation energies of charged states, and of those with a shallow or localised carrier.", "The remaining notes are on the crystal's structure and ground state.", "The gap in r²SCAN is typically 20 to 30% too narrow, by our tests."], "caution": "Some of these results are doubtful; see the notes after them.", "values": {"host_band_gap_eV": 4.23, "stable_charges": null, "transition_levels": [{"charges": "+1/0", "above_valence_band_eV": null, "below_conduction_band_eV": null}], "formation_energy_with_fermi_level_at_valence_band_top_eV": {"+1": -2.77, "0": null}, "formation_energy_with_fermi_level_in_mid_gap_eV": -0.66, "growth_for_these_energies": {"favours_the_defect": "most", "chemical_potentials_from_elements_at_0_K_eV": {"La": -6.95, "Ca": -5.37}, "in_equilibrium_with": ["elemental Te", "solid ZnO from the Materials Project", "solid La₂TeO₆ from the Materials Project"]}}, "structure": {"cell": {"a": 12.575}, "sites": [["Ca", "24c", 0.125, 0, 0.25], ["Zn", "24d", 0.375, 0, 0.25], ["Te", "16a", 0, 0, 0], ["O", "96h", 0.0268, 0.0499, 0.6429]], "relaxed_in": "r²SCAN", "starting_structure": "a measured one from the Crystallography Open Database"}, "ground_state": {"method": "r²SCAN", "program": "our DFT code", "energy_above_hull_meV_per_atom": 0, "magnetic_order": "none"}, "notes_on_the_results": {"notes": ["Aligned by the mean electrostatic potential, HSE06's valence-band top lies 0.88 eV below r²SCAN's, and its conduction-band bottom 0.35 eV above r²SCAN's, whose gap is 3.00 eV with the supercell's settings. These values leave out spin–orbit coupling, which hardly changes the ground state's gap. Unless it is said below, a deep level stays put while those edges move, so its depth changes by that edge's shift.", "The level (+1/0) isn't settled: at a charge of 0, the search for a trapped electron found only one that has at most a quarter of its orbital on any one atom, and whose depth this method can't give. Such a carrier can still be a small polaron that one atom shares with its neighbours. By r²SCAN or r²SCAN+rVV10, with the self-interaction taken out, most that we examined had over two thirds of their orbital on seven atoms.", "At a charge of +1, it has 8 O at 2.46 to 2.55 Å, where Ca had 8 O at 2.42 to 2.55 Å. At a charge of −1, it has 8 O at 2.32 to 2.62 Å, where Ca had 8 O at 2.42 to 2.55 Å.", "Where La has a partly filled d or f shell, its levels are less sure, since r²SCAN misplaces such a shell. At a charge of −1 the extra electrons spread widely from each of the search's usual starting structures that settled in PBEsol, whose conduction band lies too low. So four distorted starting structures were relaxed again at a k-point where that band lies 0.77 eV higher. The lowest structure that kept those electrons localised was relaxed in r²SCAN at the usual k-point, and kept them there too.", "These further numbers aren't settled. At a charge of 0 the search for a trapped electron found one that is bound by 0.53 eV, but only 24% of it lies on its leading atom. The distortion that traps the electron costs 1.19 eV, so that its light would peak at 2.52 eV.", "At a charge of −1, but for the move of the conduction-band bottom to HSE06's, electrons are bound hardly more deeply than in the perfect crystal, if at all, and may lie on the host. So that charge isn't counted. Whether a charge more negative than 0 is stable isn't known, since that turns on an energy that this method can't give.", "These numbers aren't settled, and are only for information. The charges that came out stable are +1 and −1. With the Fermi level at the valence-band top, the formation energy came out at 1.40 eV or less at a charge of 0 and 5.32 eV at −1. A bound isn't a run's energy, but that of the next charge with a weakly bound carrier added. Counted from the valence-band top, the runs put the level (+1/−1) at 4.05 eV.", "O₂ is taken as no richer than at 1000 K and 1 bar, and all else is at 0 K. With the Fermi level less than 2.77 eV above the valence-band top its energy is below zero, so it would form until it had pushed the Fermi level back."], "on_the_method": {"known_error": "Twenty donors' levels were 0.15 eV from measured ones on average, but the seven deeper than 0.1 eV were 0.4 off and the worst 1.4; formation energies were 0.5 eV off for Schottky and Frenkel pairs, nearly all in halides, and a like calculation of neutral oxygen vacancies was 0.8 eV off."}}, "run_times": {"this_property": ["Our DFT code, r²SCAN single point (80 atoms, 3×3×3 k-mesh): 11 s on 16 vCPUs (AMD EPYC).", "Our DFT code, HSE06 single point (80 atoms, 2×2×2 k-mesh): 2.8 min on 32 vCPUs (AMD EPYC).", "Our DFT code, r²SCAN single point with band energies (80 atoms, 3×3×3 k-mesh, bands at 4 k-points): 17 s on 16 vCPUs (AMD EPYC).", "Our DFT code, r²SCAN DFPT Γ-point phonons, permittivity and Born charges with their ground state (80 atoms, 3×3×3 k-mesh, further k-points of its own for the field's response): 24 min on 16 vCPUs (Intel Xeon).", "pydefect, finite-size charge corrections, 14 runs: 2 to 3 s each on 4 vCPUs, summing to 35 s.", "Its runs, timed or not, include those on the perfect crystal, and any on an element, but not those behind its hull of competing phases."]}}